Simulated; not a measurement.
{"formula": "GeTeBr", "space_group": "C2/m", "property": "electric field gradients and quadrupole couplings", "method": {"name": "r²SCAN+rVV10", "program": "dft", "known_error": "In our tests on 74 crystals, 83 quadrupole couplings of various elements lay typically 10% from the measured ones, and within 25% four times in five, though small ones can be far off."}, "notes": ["The gradients are for atoms at rest. Vzz is the tensor's principal value of largest size. A coupling is the size of eQVzz/h, for the isotope's tabulated quadrupole moment Q (Stone, IAEA, INDC(NDS)-0833, 2021).", "Spin–orbit coupling is left out, which can move the gradients at and beside Te. In our tests it moved some heavy elements' by next to nothing, and Bi's in Bi₂Se₃ by over half."], "caution": "The crystal's structure or ground state is in some doubt; see the notes after the results.", "structure": {"cell": {"a": 13.073, "b": 4.028, "c": 7.874, "beta": 114.5}, "sites": [["Ge", "4i", 0.1628, 0, 0.4221], ["Te", "4i", 0.4995, 0, 0.324], ["Br", "4i", 0.1691, 0, 0.1221]], "relaxed_in": "r²SCAN+rVV10", "starting_structure": "a calculated one from the Alexandria database"}, "values": {"sites": {"Ge": {"Vzz_1e21_V_per_m2": -5.57, "asymmetry": 0.47, "isotope": "73Ge", "quadrupole_coupling_size_MHz": 26.4, "highest_NQR_line_MHz": 4.32}, "Te": {"Vzz_1e21_V_per_m2": 51.9, "asymmetry": 0.18}, "Br": {"Vzz_1e21_V_per_m2": 41.4, "asymmetry": 0.05, "Vzz_axis": "along c (towards a neighbouring Ge)", "isotope": "79Br", "quadrupole_coupling_size_MHz": 309, "highest_NQR_line_MHz": 154}}}, "ground_state": {"method": "r²SCAN+rVV10", "program": "dft", "energy_above_hull_meV_per_atom": 37, "magnetic_order": "none"}, "notes_on_the_results": {"notes": ["By Löwdin's projections, Br's p orbital along the axis of Vzz holds 1.50 electrons, and the two across it 1.92 each on average. These counts move charge from anions to cations, so they compare only between sites with like neighbours, and to about 0.03 electron. In our tests such counts followed large changes of a gradient, but not always those of about 10%.", "The remaining notes are on the crystal's structure and ground state.", "The crystal's relaxation began in space group P-1 with 6 atoms in the primitive cell, and ended within 0.03 Å of the higher symmetry of space group C2/m.", "At its size, the gap in r²SCAN+rVV10 is typically 20 to 40% too narrow, by our tests, and can be under half the real one."]}, "run_times": {"this_property": ["r²SCAN+rVV10 single point with electric field gradients (6 atoms, 240 k-points): 13 s on 16 vCPUs (Intel Xeon).", "r²SCAN+rVV10 single point (6 atoms, 240 k-points): 12 s on 16 vCPUs (Intel Xeon).", "Together these used 6.7 vCPU-minutes."]}}